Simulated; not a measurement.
{"material": "amorphous Cu₅₀Nb₁₂.₅Ni₁₂.₅Ti₁₂.₅Zr₁₂.₅", "nominal_atomic_percent": {"Cu": 50.0, "Nb": 12.5, "Ni": 12.5, "Ti": 12.5, "Zr": 12.5}, "how_its_cells_were_made": "The learned potential PET-MAD-S 1.6 cooled 6 melts of about 96 atoms (starting temperature 1800 to 2000 K) at 14 to 43 K/ps, with its pressure corrected to DFT's, to 45% of their starting temperature, and then to 300 K in a few ps. VASP, in r²SCAN at one k-point, without spin, then relaxed each glass's atoms and volume at 0 K. So fast a quench leaves more disorder than a real glass has, and the composition may really crystallise or unmix.", "cell": "Number 3 of 6. One cell's values scatter about the glass's.", "atoms_in_the_cell": {"Cu": 48, "Nb": 12, "Ni": 12, "Ti": 12, "Zr": 12}, "structure": {"method": "A learned potential's quench, relaxed in r²SCAN by VASP.", "cubic_cell_side_angstrom": 11.131, "positions_angstrom": {"Cu": [[4.97, 4.91, 6.47], [2.74, 4.89, 4.86], [10.2, 7.06, 4.11], [3.81, 5.97, 10.47], [1.01, 7.53, 7.81], [5.13, 8.04, 9.79], [8.62, 1.82, 10.58], [2.8, 3.01, 0.04], [5.32, 8.61, 6.75], [9.5, 9.11, 10.69], [6.99, 9.56, 5.2], [8.52, 5.41, 4.62], [10.61, 3.31, 3.49], [8.24, 3.43, 3.13], [8.61, 6.95, 9.2], [2.52, 0.56, 4.26], [7.03, 3.32, 9.54], [6.28, 0.0, 6.9], [2.9, 10.24, 2.3], [5.84, 3.54, 2.69], [2.57, 8.32, 9.54], [6.69, 3.96, 4.98], [9.61, 11.1, 9.3], [7.11, 0.81, 8.95], [0.57, 10.66, 3.19], [7.67, 10.79, 10.98], [2.63, 9.17, 4.46], [2.76, 8.87, 6.87], [10.51, 5.88, 8.15], [4.26, 1.55, 7.21], [6.37, 6.75, 7.96], [6.43, 6.69, 5.49], [2.06, 5.38, 7.06], [5.14, 11.02, 3.33], [2.18, 0.18, 6.7], [9.71, 2.65, 1.34], [0.9, 5.39, 3.26], [3.74, 7.04, 5.54], [7.34, 8.35, 0.16], [10.06, 8.79, 8.33], [4.35, 10.64, 5.58], [4.98, 5.44, 4.05], [0.63, 9.77, 0.55], [0.18, 1.02, 7.78], [7.64, 4.02, 0.82], [2.54, 3.85, 2.49], [9.42, 8.13, 1.82], [8.94, 2.93, 5.54]], "Nb": [[4.32, 3.91, 8.78], [0.33, 1.76, 10.38], [2.5, 0.18, 11.01], [4.93, 1.63, 10.11], [3.15, 8.08, 0.82], [8.02, 4.88, 7.32], [4.01, 1.59, 1.86], [7.43, 9.94, 2.43], [9.45, 9.77, 4.09], [11.02, 1.24, 5.24], [0.3, 9.48, 5.86], [1.09, 1.72, 2.0]], "Ni": [[9.41, 1.09, 3.28], [2.49, 1.75, 8.93], [5.3, 3.7, 0.26], [8.58, 6.36, 0.39], [11.06, 3.49, 7.81], [7.85, 7.71, 3.78], [0.53, 4.03, 0.92], [1.9, 5.94, 1.03], [1.29, 7.1, 5.26], [2.95, 6.78, 3.25], [5.47, 7.31, 0.98], [1.66, 2.82, 4.44]], "Ti": [[9.08, 2.28, 8.04], [0.97, 10.13, 8.91], [6.49, 5.72, 10.34], [4.27, 5.36, 1.69], [2.07, 2.84, 6.84], [6.44, 2.65, 7.15], [3.83, 6.72, 8.05], [9.07, 10.85, 6.66], [9.78, 0.02, 1.22], [7.03, 6.01, 2.38], [9.86, 5.37, 2.02], [6.88, 1.62, 1.45]], "Zr": [[8.84, 7.58, 6.35], [1.56, 4.69, 9.56], [0.12, 7.19, 10.66], [5.2, 10.21, 0.52], [4.29, 2.6, 4.68], [10.95, 4.88, 5.65], [9.64, 4.35, 10.2], [5.09, 8.27, 3.5], [4.12, 10.38, 8.56], [7.29, 9.28, 8.71], [7.16, 1.13, 4.52], [0.86, 8.07, 2.64]]}}, "density": {"method": "The volume that VASP's r²SCAN gave after the learned potential's quench.", "known_error": "Against 31 measured amorphous metals it was 3% high on average, and its root-mean-square error in a change was 9%.", "g_per_cm3": 7.87}, "resistivity": {"method": "Calculated by the Kubo–Greenwood formula, in r²SCAN without spin, by our plane-wave PAW DFT code, at 500 eV on a shifted 3×3×3 mesh. The formula's delta function is broadened to a half-width of 0.1 eV at 1/e of its height. The conductivity is averaged over the axes. The structure is VASP's relaxed one, with no thermal motion, so the temperature enters only by the Fermi function. Spin–orbit coupling, localisation beyond the cell, and a real sample's impurities, voids and surfaces are left out.", "known_error": "It narrowly missed our bar on 93 measured amorphous metals with under 40% of Mn, Fe and Co. It was about 10% low on average, and the root-mean-square error of the logarithm was 26% (32% among films), against 53% for one constant. By a split made afterwards, the 71 that are based on transition metals give 21% against 28%, with 83% of clearly different pairs in the right order, where our bar is 85%. All ten that measure over 300 µΩ cm came out at 0.4 to 0.7 of that. Only one of the 93 held nitrogen, and none was a boride or phosphide of an early transition metal.", "at_300_k_microohm_cm": 172.0, "at_other_broadenings_microohm_cm": {"0.05 eV": 166.0, "0.2 eV": 164.0, "0.4 eV": 157.0}, "notes_on_the_results": {"cautions": ["Among the checked alloys that were calculated at 100 to 200 µΩ cm, one constant did as well as this method (22%), so a small difference from another such alloy may not be real."]}}, "density_of_states": {"method": "Our sums over the same levels, in r²SCAN without spin, by our plane-wave PAW DFT code, each broadened by exp(−x²/s²) with s = 0.15 eV, and counting both spins.", "known_error": "It wasn't checked against measurements. A measured Sommerfeld coefficient is larger than the bare one, by the electrons' coupling to vibrations and spins.", "at_the_fermi_level_per_ev_and_atom": 0.71}, "run_times": ["r²SCAN ground state and Kubo–Greenwood sums in our DFT code (96 atoms): 269 s on 16 vCPUs (AMD EPYC)."]}